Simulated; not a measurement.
{"formula": "Ba2CrTaO6", "space_group": "P6_3/mmc", "property": "relaxed structure and formation energy", "method": {"name": "r²SCAN+U (U = 1 eV on Cr)", "program": "dft", "known_error": "On oxides and halides with a U in our tests, it missed measured formation enthalpies by 0.03 eV per atom and volumes by 1% on average. Its competing phases and elements may have used any of our builds. Put on one zero, their energies agreed within 0.13 meV per atom in nine of ten, but about one magnetic run in fifty ended in another state."}, "notes": ["A learned potential took the relaxation's first steps, and DFT finished it. No distortion of lower symmetry was looked for, except any that an order of spins or orbitals brings, so the crystal may be unstable against one.", "The values with spin–orbit coupling rest on a further run, with no atom moved and the spins started along c. All the others leave it out.", "The hull is built from a list of measured and predicted phases of these elements, in the same method. Most of those were relaxed by a learned potential and then loosely by DFT, which in a few left the potential's cell as it was.", "The energies of the metals with a U, and of O₂, F₂ and Cl₂, each have a shift that is fitted to measured formation enthalpies.", "A label such as Ba1 counts that element's sites, in the structure's order.", "The formation energy is relative to bcc Ba, Cr's fitted energy, bcc Ta and O₂'s fitted energy.", "Our list of phases has no other structure of this formula, so none was compared.", "Its gap is called direct or indirect in the zone of the magnetic cell, which is twice as large as the crystal's primitive cell and folds its bands.", "In our tests on oxides, the gap in r²SCAN with a U missed measured ones by 0.5 eV on average, and was about as often too wide as too narrow.", "r²SCAN+U can choose the wrong magnetic order, or give one to a crystal that really has none."], "structure": {"cell": {"a": 5.749, "c": 18.85}, "sites": [["Ba", "2a", 0, 0, 0], ["Ba", "2c", "1/3", "2/3", 0.25], ["Ba", "4f", "1/3", "2/3", 0.6416], ["Cr", "4e", 0, 0, 0.1829], ["Ta", "4f", "1/3", "2/3", 0.064], ["O", "6g", 0.5, 0, 0], ["O", "6h", 0.8496, 0.6992, 0.25], ["O", "12k", 0.1699, 0.3398, 0.1209]], "relaxed_in": "r²SCAN+U (U = 1 eV on Cr)", "before_relaxation": {"source": "a calculated one from the Materials Project", "space_group": "P6_3/mmc", "cell": {"a": 5.819, "c": 19.146}, "sites": [["Ba", "2a", 0, 0, 0], ["Ba", "2c", "1/3", "2/3", 0.25], ["Ba", "4f", "1/3", "2/3", 0.6421], ["Cr", "4e", 0, 0, 0.1814], ["Ta", "4f", "1/3", "2/3", 0.0634], ["O", "6g", 0.5, 0, 0], ["O", "6h", 0.8497, 0.6994, 0.25], ["O", "12k", 0.1707, 0.3414, 0.1201]]}}, "values": {"formation_energy_eV_per_atom": -3.176, "energy_above_hull_meV_per_atom": 0, "band_gap_eV": 2.71, "gap_is_direct": false, "least_direct_gap_eV": 2.77, "density_g_per_cm3": 7.43, "volume_Å3_per_atom": 13.49, "magnetic_order": "antiferromagnetic", "kind_of_order_is_decided_in_this_method": true, "net_moment_μB_per_formula_unit": 0.0, "formation_energy_with_spin_orbit_eV_per_atom": -3.174, "band_gap_with_spin_orbit_eV": 2.65, "dimensions_of_bonding": 3, "is_polar": false, "nearest_neighbours_Å": {"Ta–O": 1.95, "Cr–O": 1.96, "Ba–O": 2.74}, "neighbours": {"Ba1": "12 O (6 at 2.84 and 6 at 2.87 Å) [BaO₁₂ cuboctahedron]", "Ba2 and Ba3": "12 O at 2.74 to 3.14 Å", "Cr": "6 O (3 at 1.96 and 3 at 2.06 Å) [CrO₆ octahedron, angles 83 to 93°]", "Ta": "6 O (3 at 1.95 and 3 at 2.05 Å) [TaO₆ octahedron]", "O1": "2 Ta at 2.05 Å (180° apart) and 4 Ba (2 at 2.87 and 2 at 3.14 Å)", "O2": "2 Cr at 1.96 Å (80° apart) and 4 Ba (2 at 2.74 and 2 at 2.88 Å)", "O3": "1 Ta at 1.95 Å, 1 Cr at 2.06 Å (Ta–O–Cr 179°) and 4 Ba (1 at 2.84, 2 at 2.90 and 1 at 2.93 Å)"}, "shortest_distances_of_other_pairs_Å": {"Cr–Cr": 2.53, "Ba–Cr": 3.41, "Ba–Ta": 3.51, "Ba–Ba": 3.9}, "lowest_mixture_of_other_formulas": [{"formula": "Ba5Ta4O15", "space_group": "P-3m1", "share_of_atoms": 0.4, "formation_energy_eV_per_atom": -3.408, "structure_is_from": "the Materials Project"}, {"formula": "BaCr2O4", "space_group": "Pmmn", "share_of_atoms": 0.35, "formation_energy_eV_per_atom": -2.611, "structure_is_from": "the Materials Project"}, {"formula": "Ba4Ta2O9", "space_group": "P6_3/m", "share_of_atoms": 0.25, "formation_energy_eV_per_atom": -3.321, "structure_is_from": "the Materials Project"}], "energy_above_that_mixture_meV_per_atom": -68}, "notes_on_the_results": {"notes": ["Through its 12 O, Ba1 shares faces with 6 Ba, 2 Cr and 6 Ta, and corners with 12 Ba. Through its 12 O, Ba2 shares faces with 6 Ba, 6 Cr and 2 Ta, and corners with 12 Ba. Through its 12 O, Ba3 shares faces with 7 Ba, 3 Cr and 4 Ta, and corners with 9 Ba and 3 Cr. Through its 6 O, Cr shares faces with 7 Ba and 1 Cr, and corners with 3 Ba and 3 Ta. Through its 6 O, Ta shares faces with 8 Ba, and corners with 3 Cr and 3 Ta (Ta–O–Ta 180°).", "The relaxed crystal is itself among the listed phases, one from the Materials Project, and the Materials Project or the COD lists a sample in its space group.", "Occupations of the d shells' natural orbitals, out of 1 for each spin, with U = 1 eV on Cr: Cr, majority 0.98 × 2, 0.97, 0.31 × 2 and minority 0.24 × 2, 0.12, 0.10 × 2."]}, "run_times": {"relaxation_and_ground_state": ["The learned potential PET-OMat, first guess at the structure, which DFT may not use (40 atoms): 10 s on 4 vCPUs (AMD EPYC).", "r²SCAN+U single point, 12 runs (spin-polarised): from 9 s (40 atoms, 32 k-points, light settings) to 66 s (80 atoms, 48 k-points) on 16 vCPUs (AMD EPYC), summing to 6.2 min.", "r²SCAN+U single point (40 atoms, 32 k-points, light settings): 17 s on 4 vCPUs (AMD EPYC).", "r²SCAN+U relaxation, 3 runs (spin-polarised, 6 steps): from 25 s (40 atoms, 32 k-points) to 61 s (80 atoms, 8 k-points) on 16 vCPUs (AMD EPYC), summing to 2.0 min.", "r²SCAN+U single point with band energies, 3 runs (80 atoms, spin-polarised): from 61 s (6 k-points, bands at 14 k-points) to 2.7 min (48 k-points, bands at 38 k-points) on 16 vCPUs (AMD EPYC), summing to 6.1 min.", "r²SCAN+U+SOC single point with band energies (80 atoms, 6 k-points, bands at 14 k-points): 31 min on 32 vCPUs (Intel Xeon).", "Together these used 20 vCPU-hours."]}}